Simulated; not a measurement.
{"formula": "SnB5O7F3", "space_group": "Cmc2_1", "property": "band gap under pressure", "method": {"name": "r²SCAN, from cells of slightly less and more volume with the shape and atoms relaxed, at 0 K", "program": "dft", "known_error": "In our tests of r²SCAN on nine mostly stiff crystals without moments, the gap's dE/d ln V was on average 1.0 eV from the measured one and its dE/dP 7 meV per GPa, though a soft crystal's error per GPa can be many times that."}, "notes": ["The slopes leave out spin–orbit coupling, which can change them.", "The remaining notes are on the crystal's structure and ground state.", "The gap in r²SCAN is typically 20 to 30% too narrow, by our tests.", "With spin–orbit coupling a gap in r²SCAN is usually too narrow, so it needn't be nearer the real one than the gap without."], "caution": "Some of these results are doubtful; see the notes after them.", "values": {"gap_slope_with_pressure_meV_per_GPa": null, "gap_slope_with_log_volume_eV": null, "least_direct_gap_slope_with_log_volume_eV": null, "hydrostatic_bulk_modulus_GPa": 37.0}, "structure": {"cell": {"a": 9.973, "b": 8.668, "c": 8.098}, "sites": [["Sn", "4a", 0, 0.2233, 0], ["B", "4a", 0, 0.1804, 0.3765], ["B", "8b", 0.136, 0.359, 0.5698], ["B", "8b", 0.2347, 0.2423, 0.312], ["O", "4a", 0, 0.3157, 0.4905], ["O", "8b", 0.1146, 0.1769, 0.2684], ["O", "8b", 0.1515, 0.2759, 0.7227], ["O", "8b", 0.2436, 0.3249, 0.4549], ["F", "4a", 0, 0.0459, 0.4816], ["F", "8b", 0.134, 0.4811, 0.099]], "relaxed_in": "r²SCAN", "starting_structure": "a guess, made by putting other elements into another crystal's structure, and relaxing or resizing it with learned potentials"}, "ground_state": {"method": "r²SCAN", "program": "dft", "energy_above_hull_meV_per_atom": 0, "band_gap_eV": 5.4, "band_gap_with_spin_orbit_eV": 5.27, "magnetic_order": "none"}, "notes_on_the_results": {"notes": ["With 2% less and more volume (steps of 0.02 in ln V), and the shape and atoms relaxed, the pressure changes by +0.77 and −0.71 GPa, which is a bulk modulus of 37.0 GPa. Each 1% of volume changes a by 0.11%, b by 0.44% and c by 0.44%.", "The r²SCAN gap changes by +12 meV when squeezed and by −24 meV when stretched. Those make no single slope. The squeezed side alone gives a dE/d ln V of −0.58 eV and the stretched side −1.21, and neither counts as a result.", "The least direct gap changes by +7 meV when squeezed and by −28 meV when stretched. Those make no single slope. The squeezed side alone gives a dE/d ln V of −0.37 eV and the stretched side −1.41, and neither counts as a result."]}, "run_times": {"this_property": ["r²SCAN relaxation in a fixed cell, 8 runs (32 atoms, 128 k-points): from 20 s (1 step) to 57 s (7 steps) on 16 vCPUs (AMD EPYC), summing to 5.1 min.", "r²SCAN single point with band energies, 3 runs (32 atoms, 32 k-points): from 13 s (bands at 40 k-points) to 16 s (bands at 41 k-points) on 16 vCPUs (AMD EPYC), summing to 44 s.", "Together these used 94 vCPU-minutes."]}}